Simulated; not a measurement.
{"formula": "LiB2N2H11", "space_group": "P2_1/c", "property": "relaxed structure and formation energy", "method": {"name": "r²SCAN+rVV10", "program": "dft", "known_error": "On molecular and organic crystals with hydrogen in our tests, none with a Hubbard U, it put 14 formation energies 0.1 eV per atom below their measured enthalpies, and made volumes 5% too small, on average. Its competing phases and elements may have used one too. Put on one zero, their energies agreed within 0.13 meV per atom in nine of ten, but about one magnetic run in fifty ended in another state."}, "notes": ["A learned potential took the relaxation's first steps, and DFT finished it. No distortion of lower symmetry was looked for, except any that an order of spins or orbitals brings, so the crystal may be unstable against one.", "The hull is built from a list of measured and predicted phases of these elements, in the same method. Most of those were relaxed by a learned potential and then loosely by DFT, which in a few left the potential's cell as it was.", "The formation energy leaves out zero-point energy, which matters with so much hydrogen, and in our tests those of compounds rich in N–H bonds lay 0.06 to 0.19 eV per atom below their measured enthalpies.", "A label such as B1 counts that element's sites, in the structure's order.", "The formation energy is relative to bcc Li, α-rhombohedral B, N₂ molecules and H₂ molecules.", "Our list of phases has no other structure of this formula, so none was compared.", "The gap in r²SCAN+rVV10 is typically 20 to 30% too narrow, by our tests."], "structure": {"cell": {"a": 6.765, "b": 14.346, "c": 5.021, "beta": 99.48}, "sites": [["Li", "4e", 0.0903, 0.0828, 0.1999], ["B", "4e", 0.0611, 0.587, 0.7746], ["B", "4e", 0.4291, 0.1445, 0.0994], ["N", "4e", 0.0038, 0.6516, 0.9945], ["N", "4e", 0.4554, 0.1237, 0.7967], ["H", "4e", 0.0828, 0.2055, 0.5883], ["H", "4e", 0.0827, 0.0367, 0.821], ["H", "4e", 0.1185, 0.6282, 0.5842], ["H", "4e", 0.129, 0.6834, 0.0942], ["H", "4e", 0.1971, 0.5344, 0.8751], ["H", "4e", 0.2746, 0.1891, 0.0933], ["H", "4e", 0.344, 0.0818, 0.7011], ["H", "4e", 0.4105, 0.5925, 0.7158], ["H", "4e", 0.419, 0.0707, 0.2159], ["H", "4e", 0.4278, 0.6893, 0.2921], ["H", "4e", 0.4528, 0.1842, 0.6884]], "relaxed_in": "r²SCAN+rVV10", "before_relaxation": {"source": "a calculated one from the Materials Project", "space_group": "P2_1/c", "cell": {"a": 7.12, "b": 15.041, "c": 5.18, "beta": 96.93}, "sites": [["Li", "4e", 0.0864, 0.0802, 0.2073], ["B", "4e", 0.0544, 0.5871, 0.7596], ["B", "4e", 0.4231, 0.1453, 0.1271], ["N", "4e", 0.0067, 0.6464, 0.9871], ["N", "4e", 0.473, 0.1304, 0.8383], ["H", "4e", 0.0763, 0.1992, 0.5791], ["H", "4e", 0.0839, 0.04, 0.8234], ["H", "4e", 0.1038, 0.629, 0.571], ["H", "4e", 0.1282, 0.6757, 0.0749], ["H", "4e", 0.186, 0.5368, 0.8389], ["H", "4e", 0.2773, 0.1891, 0.1119], ["H", "4e", 0.3754, 0.0907, 0.7323], ["H", "4e", 0.3955, 0.6023, 0.6673], ["H", "4e", 0.4032, 0.0728, 0.2269], ["H", "4e", 0.4455, 0.6853, 0.2512], ["H", "4e", 0.4742, 0.1907, 0.7432]]}}, "values": {"formation_energy_eV_per_atom": -0.381, "energy_above_hull_meV_per_atom": 42, "cohesive_energy_eV_per_atom": 3.48, "band_gap_eV": 5.33, "gap_is_direct": false, "least_direct_gap_eV": 5.36, "density_g_per_cm3": 0.94, "volume_Å3_per_atom": 7.51, "magnetic_order": "none", "dimensions_of_bonding": 1, "is_polar": false, "nearest_neighbours_Å": {"N–H": 1.02, "B–H": 1.21, "Li–H": 1.95}, "neighbours": {"Li": "6 H at 1.95 to 2.22 Å and 1 N at 2.01 Å", "B1 and B2": "3 H at 1.21 to 1.24 Å and 1 N at 1.54 to 1.59 Å", "N1": "2 H at 1.02 Å (104° apart), 1 B at 1.54 Å and 1 Li at 2.01 Å", "N2": "3 H at 1.02 Å and 1 B at 1.59 Å", "H1": "1 N at 1.02 Å, facing 1 N at 3.06 Å (N–H···N 129°, beyond van der Waals contact)", "H2": "1 B at 1.24 Å and 2 Li at 2.01 and 2.07 Å", "H3, H5 and H6": "1 B at 1.22 to 1.24 Å and 1 Li at 1.95 to 2.09 Å", "H4, H8 and H11": "1 N at 1.02 Å", "H7": "1 N at 1.02 Å, facing 1 N at 2.60 Å (N–H···N 120°)", "H9": "1 B at 1.22 Å and 1 Li at 2.22 Å", "H10": "1 B at 1.21 Å"}, "shortest_distances_of_other_pairs_Å": {"Li–B": 2.43, "Li–Li": 3.22}, "lowest_mixture_of_other_formulas": [{"formula": "Li(NH3)BH4", "space_group": "Pnma", "share_of_atoms": 0.625, "formation_energy_eV_per_atom": -0.394, "structure_is_from": "the Materials Project"}, {"formula": "H2", "space_group": "I4/mmm", "share_of_atoms": 0.25, "formation_energy_eV_per_atom": -0.004, "structure_is_from": "the Materials Project"}, {"formula": "BN", "space_group": "P6_3/mmc", "share_of_atoms": 0.125, "formation_energy_eV_per_atom": -1.409, "structure_is_from": "the Materials Project"}], "energy_above_that_mixture_meV_per_atom": 42}, "notes_on_the_results": {"notes": ["The strongest bonds, judged by their lengths, form chains, and the shortest contact between those is H–H at 1.95 Å. Between atoms other than H it is B–N at 3.39 Å.", "The relaxed crystal is itself among the listed phases, one from the Materials Project, and the Materials Project or the COD lists a sample in its space group.", "No moments survive from a start with parallel spins.", "The band gap is indirect, from a point near k = (0.08, 0.07, 0.41) to Γ. The least direct gap lies at a point near k = (0.16, 0, −0.43). Here k is in the reciprocal axes of the conventional cell."]}, "run_times": {"relaxation_and_ground_state": ["The learned potential PET-MAD, first guess at the structure, which DFT may not use (64 atoms): 20 s on 4 vCPUs (Intel Xeon).", "r²SCAN+rVV10 single point (64 atoms, 20 k-points, spin-polarised): 11 s on 16 vCPUs (AMD EPYC).", "r²SCAN+rVV10 relaxation, 2 runs (64 atoms): 17 s (80 k-points, 2 steps) and 20 s (20 k-points, 11 steps) on 16 vCPUs (AMD EPYC).", "r²SCAN+rVV10 single point with band energies, 3 runs (64 atoms, 20 k-points): from 10 s (bands at 31 k-points) to 16 s (bands at 64 k-points) on 16 vCPUs (AMD EPYC), summing to 36 s.", "Together these used 24 vCPU-minutes."]}}